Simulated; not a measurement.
{"step": "Co(iPr-amd)2* → Co(iPr-amd)* + iPr-amd*", "abbreviations": {"iPr-amd": "N,N'-diisopropylacetamidinate, C8H17N2"}, "face": "CoSi₂(111)", "about": "Part of a network of reactions for the thermal atomic layer deposition of CoSi2 on itself. The slab was cut from the crystal at rev-vdW-DF2's lattice (a = 5.349 Å), and is 10.7 Å thick, with its lowest 50% of atoms held and Si outermost. In rev-vdW-DF2 it had the lowest surface energy of 18 endings of 9 low-index faces that aren't polar, each in its smallest cell, at chemical potentials midway between those of the film's equilibria with its two neighbouring solids. In rev-vdW-DF2's tests of this slab with Cl, CO and an adatom, a finer k-mesh than the energies' moved an energy of adsorption by up to 0.02 eV (1.6%), a wider cell (where the site was the same) by 0.01 eV (1.2%), and more held layers by 0.09 eV (7.5%), where the percentages are of those energies' mean size.", "method": "Plane-wave PAW DFT in our DFT code. rev-vdW-DF2 made the structures and vibrations, from starts that learned potentials proposed, and r²SCAN+rVV10, optB88-vdW and RPBE are single points on those structures. optB88-vdW is close kin to rev-vdW-DF2, so their agreement shows little, and RPBE has no dispersion, so it binds large fragments too weakly. A star marks what is adsorbed. Each fragment is alone in its cell on a clean face, where a film that grows is crowded and rough. Energies are electronic, with no zero-point energy unless they say so. The slab is Co48Si96, with its lowest 72 atoms held, in a cell of 1.49 nm² by 30 Å, with a dipole correction. Its k-mesh is 2×2 shifted for structures and 3×3 shifted for energies, which are extrapolated from a Gaussian smearing of 0.2 eV. Each energy had a search for lower electronic states. rev-vdW-DF2's also tested for a magnet, and the other methods have spin only where it found one. Wavenumbers are with the slab held still, so by the reduced mass the stretch of a bond to one of its atoms is too low, by up to about half where that atom is much the lighter. Reactants and products are each at their lowest found, and apart, from runs that aren't among those timed here. For a metal complex that any cycle doses, a whole silane, H2, O2, O3 and N2O, that is only among the forms in which it lands from the gas. Free molecules and solids were relaxed in rev-vdW-DF2 too, in cells and meshes of their own, and each method has one cutoff for them and the slab. Atoms count as bonded within 1.22 times the sum of their covalent radii plus 0.1 Å, and hollows of different stacking aren't told apart.", "search": "The learned potential PET-MAD began 32 scans, and refined the lowest, which it also tried at 24 other places. Another learned potential climbed from 32 copies of the lowest tops. A second search began from a low pose of Co(iPr-amd)2* that DFT had relaxed. DFT tried 3 of the lowest paths, and a lower one may exist. Moves between sites and conformers are taken to be faster than the step. One calculator jumped between all these structures, which is the likely cause of any warning on its trajectory's energy.", "known_errors": ["Against 15 barriers of small molecules on Ru, Rh, Ir and NiAl, derived from measurements (three are those of functionals that match molecular beams, one of them RPBE), the mean absolute error was 0.41 eV (46% of the mean size) in rev-vdW-DF2, 0.50 (55%) in r²SCAN+rVV10, 0.35 (39%) in optB88-vdW and 0.16 (18%) in RPBE. On average rev-vdW-DF2 put the 7 from the gas 0.56 eV (77%) too low, the 5 splittings on the surface 0.29 eV (31%) too low and the 3 recombinations 0.28 eV (22%) too high. In rev-vdW-DF2, 29 differences between them of over 0.2 eV (0.87 on average) were 58% off, and 86% had the right sign. So rev-vdW-DF2 missed our pass mark (0.2 eV and 25%, with differences under 50% off and 85% right in sign). RPBE met it. Trends between faces are barely tested. No measured case had a halogen, a precursor or a large ligand, or was on Mo or a silicide.", "In all 26 whole reactions that were checked against tabulated enthalpies (of metal halides, carbonyls and RuO₄), all four methods put the way from the gaseous precursor to the film too far uphill, by a mean 1.6 to 1.9 eV a molecule (47% to 57% of the mean size). Their spread doesn't show this error, and how it's shared among the steps is unknown.", "A random 162 steps were searched again on PET-MAD alone, about three times as hard and from another seed. In rev-vdW-DF2 its top was over 0.1 eV lower (about 14% of a typical barrier) in 24, and that much higher in 11. Only 10 of the lower ones were converged saddles that lead to the products, and those were at most 0.5 eV lower.", "As a test of the program alone, VASP made r²SCAN+rVV10 single points on the same structures for 1099 steps of smaller fragments without spin. Its barriers differed from our DFT code's by a mean 0.004 eV (0.6% of their mean size), and by at most 0.03."], "outcome": "The top is a saddle that was converged on DFT's forces, with a negative curvature along its mode. DFT relaxations from its two sides gave the structures before and after it. Those could stop at 0.05 eV/Å, so either may be a shelf and no true minimum.", "reaction_energy_eV": {"rev-vdW-DF2": -2.36, "r²SCAN+rVV10": -2.06, "optB88-vdW": -2.09, "RPBE": -2.55, "range": "0.49 eV, 22% of their mean size (0.30 eV without RPBE)", "signs": "agree"}, "in_rev-vdW-DF2": {"apart": {"Co(iPr-amd)2*": "Co to 1 Co and 1 Si; N to 1 Si (×2)", "Co(iPr-amd)*": "Co to 3 Co and 4 Si; N to 1 Si", "iPr-amd*": "N to 1 Si; N to 1 Co and 1 Si"}, "along_the_path": {"before": {"eV_against_the_top_on_the_structures_mesh": -0.45, "parting_Co1–N18_Å": 2.02, "bonded": "Co to 1 Co and 1 Si; N to 1 Co and 1 Si; N to 1 Si"}, "top": {"eV_against_the_top_on_the_structures_mesh": 0.0, "parting_Co1–N18_Å": 2.68, "bonded": "Co to 1 Co and 2 Si; N to 1 Co and 1 Si; N to 1 Si"}, "after": {"eV_against_the_top_on_the_structures_mesh": -1.6, "parting_Co1–N18_Å": 4.31, "bonded": "Co to 3 Co and 4 Si; N to 1 Co and 1 Si; N to 1 Si"}}, "at_the_top": {"bonds_to_the_slab_Å": {"Co1–Si(s)": [2.28, 2.45], "Co1–Co(s)": [2.43], "N7–Si(s)": [1.85], "N7–Co(s)": [2.23], "N34–Si(s)": [1.83]}, "own_bonds_Å": {"C2–C6": 1.52, "C6–N7": 1.44, "N7–C8": 1.52, "C8–C10": 1.53, "C8–C14": 1.53, "C6–N18": 1.29, "N18–C19": 1.48, "C19–C21": 1.53, "C19–C25": 1.53, "C29–C33": 1.51, "C33–N34": 1.39, "N34–C35": 1.49, "C35–C37": 1.54, "C35–C41": 1.53, "Co1–N45": 2.02, "C33–N45": 1.31, "N45–C46": 1.49, "C46–C48": 1.54, "C46–C52": 1.53}, "bader_charge_e": -1.06, "bader_charges_e": {"Co1": 0.38, "C2": 0.0, "C6": 0.96, "N7": -1.3, "C8": 0.28, "C10": 0.02, "C14": 0.02, "N18": -1.1, "C19": 0.34, "C21": 0.02, "C25": 0.01, "C29": 0.02, "C33": 0.99, "N34": -1.37, "C35": 0.33, "C37": 0.0, "C41": 0.02, "N45": -1.13, "C46": 0.33, "C48": 0.02, "C52": 0.01}, "work_function_eV": {"clean": 5.15, "with_it": 3.49}, "d_band_centre_of_the_bonded_atoms_when_clean_eV": -1.25, "moment_of_the_cell_μB": 2.04, "largest_move_of_a_slab_atom_Å": 0.54, "structure_Å": "Co1 0.00 0.00 1.43; C2 -0.47 -4.83 2.89; H3 -0.31 -4.93 3.98; H4 -1.55 -4.80 2.71; H5 -0.08 -5.73 2.39; C6 0.19 -3.58 2.34; N7 1.34 -3.81 1.50; C8 2.54 -4.28 2.32; H9 3.29 -4.51 1.55; C10 2.39 -5.53 3.17; H11 1.96 -6.38 2.62; H12 3.41 -5.83 3.47; H13 1.81 -5.36 4.09; C14 3.07 -3.12 3.16; H15 4.01 -3.42 3.65; H16 2.35 -2.82 3.93; H17 3.28 -2.24 2.52; N18 -0.20 -2.38 2.63; C19 -1.23 -2.24 3.68; H20 -1.55 -3.23 4.06; C21 -0.54 -1.53 4.85; H22 -1.28 -1.26 5.63; H23 -0.03 -0.63 4.50; H24 0.21 -2.18 5.31; C25 -2.48 -1.54 3.17; H26 -2.25 -0.60 2.65; H27 -3.02 -2.18 2.45; H28 -3.16 -1.32 4.01; C29 1.50 3.23 3.79; H30 2.20 3.86 3.23; H31 1.94 3.04 4.78; H32 0.58 3.80 3.94; C33 1.25 1.97 3.00; N34 2.30 1.48 2.25; C35 3.61 1.26 2.93; H36 4.18 0.68 2.18; C37 4.45 2.51 3.24; H38 5.51 2.21 3.33; H39 4.16 2.98 4.19; H40 4.38 3.26 2.44; C41 3.43 0.39 4.17; H42 2.81 -0.49 3.94; H43 2.94 0.95 4.99; H44 4.41 0.05 4.54; N45 0.09 1.37 2.91; C46 -1.07 1.76 3.77; H47 -1.73 0.89 3.71; C48 -0.73 1.92 5.27; H49 -1.63 1.67 5.85; H50 -0.45 2.95 5.53; H51 0.07 1.25 5.58; C52 -1.90 2.95 3.26; H53 -2.68 3.17 4.00; H54 -2.40 2.71 2.32; H55 -1.30 3.85 3.10; Co(s) 0.86 -0.90 -0.65; Si(s) 2.01 1.04 0.49; Si(s) -1.40 -1.03 -0.05; Co(s) 0.80 -4.77 -0.43; Si(s) 1.88 -2.75 0.09"}}, "notes": ["In RPBE the reactant lies above the free molecule at this structure, so that method's rates here mean little."], "doubts": ["Some of these results are doubtful; see the notes after them."], "notes_on_the_results": {"doubts": ["Each method takes the free molecule at its own lowest spin, with 1 unpaired electron in rev-vdW-DF2, but 3 in r²SCAN+rVV10 and 3 in RPBE. On the surface they all began from rev-vdW-DF2's spin, so one that favours another may bind it too weakly, by up to several tenths of an eV."]}, "run_times": ["a search for a fragment's poses with the learned potential PET-MAD (199 atoms): 2,814 s on 16 vCPUs (AMD EPYC).", "a search for a step's saddles with the learned potential PET-MAD, 3 runs (199 atoms): 2,779 to 7,922 s each on 16 vCPUs (AMD EPYC, Intel Xeon).", "rev-vdW-DF2 search for a saddle and its ends in our DFT code, with the learned potential PET-MAD choosing the steps, 3 runs (199 atoms): 1,747 to 18,780 s each on 16 vCPUs (AMD EPYC, Intel Xeon).", "rev-vdW-DF2 relaxation of a slab in our DFT code (144 atoms): 66 s on 16 vCPUs (AMD EPYC).", "rev-vdW-DF2 single point on a slab in our DFT code, with a search for lower electronic states, 2 runs (144 atoms): 41 to 635 s each on 16 vCPUs (AMD EPYC).", "r²SCAN+rVV10 single point on a slab in our DFT code, with a search for lower electronic states (144 atoms): 256 s on 16 vCPUs (AMD EPYC).", "optB88-vdW single point on a slab in our DFT code, with a search for lower electronic states (144 atoms): 76 s on 16 vCPUs (AMD EPYC).", "RPBE single point on a slab in our DFT code, with a search for lower electronic states (144 atoms): 65 s on 16 vCPUs (AMD EPYC).", "searches for saddles and their ends with a learned potential, and not DFT (199 atoms): 33 s on one shared H100.", "rev-vdW-DF2 single point on a slab in our DFT code, with a search for lower electronic states (199 atoms): 532 s on 32 vCPUs (Intel Xeon).", "r²SCAN+rVV10 single point on a slab in our DFT code, with a search for lower electronic states (199 atoms): 840 s on 32 vCPUs (AMD EPYC).", "optB88-vdW single point on a slab in our DFT code, with a search for lower electronic states (199 atoms): 425 s on 32 vCPUs (AMD EPYC).", "RPBE single point on a slab in our DFT code, with a search for lower electronic states (199 atoms): 317 s on 32 vCPUs (AMD EPYC).", "rev-vdW-DF2 force constants of an adsorbate by finite differences in our DFT code, 10 runs (199 atoms): 1,492 to 2,737 s each on 16 vCPUs (AMD EPYC, Intel Xeon)."]}